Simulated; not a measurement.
{"formula": "Ag4AuTe5", "space_group": "I4/m", "property": "orbital make-up of the electronic states", "method": {"name": "r²SCAN+rVV10, with Löwdin's projections of the states", "program": "our DFT code", "known_error": "In our tests on 61 crystals, our DFT code and VASP agreed within 0.05 eV on a centre and 1 point on a share nine times in ten, but another choice of orbitals often changes a share by 10 to 60% of itself, and typically moves a centre by 0.1 eV, or by 0.3 for an early metal's d and 0.7 for a metal's p."}, "notes": ["Our DFT code projects the states on free atoms' orbitals, made orthogonal by Löwdin's method, and our own script averages over energy, so counts and shares are approximate.", "A shell's centre is the mean energy of the middle 80% of its filled states, over all its element's atoms, and its marks are the means around their 10% and 90% points. Its count includes its share of the bonds, so a formally empty shell has one too.", "Energies are from the Fermi level, and states are counted down to −12 eV, or −17 for Te 5s and Te 5p. A shell may have gaps between its marks, so its centre is a mean and needn't be a level. Weight in a distant band can pull a mark far out, and the centre too.", "Densities of states are of both spins, and are converged to about 5%, except beside narrow peaks and in dips. Those at the Fermi level are averaged over about 0.1 eV, so beside a steep edge they take in its tail.", "The rest of the states lies in shells that aren't named, such as most elements' outer s, or in no orbital, as between the atoms. Most metals' empty p shells aren't projected on, so their neighbours' counts and shares take in part of that weight.", "These states are calculated without spin–orbit coupling, which would split Au 5d and Te 5p."], "structure": {"cell": {"a": 9.161, "c": 5.782}, "sites": [["Ag", "8h", 0.2026, 0.3998, 0], ["Au", "2a", 0, 0, 0], ["Te", "2b", 0, 0, 0.5], ["Te", "8h", 0.0889, 0.7081, 0]], "relaxed_in": "r²SCAN+rVV10", "starting_structure": "a calculated one from the Alexandria database"}, "values": {"filled_shells": {"Ag 4d": {"electrons_per_atom": 9.8, "centre_eV": -4.55, "lower_mark_eV": -5.4, "upper_mark_eV": -3.3}, "Au 5d": {"electrons_per_atom": 9.6, "centre_eV": -4.86, "lower_mark_eV": -5.9, "upper_mark_eV": -3.1}, "Te 5s": {"electrons_per_atom": 1.9, "centre_eV": -11.48, "lower_mark_eV": -12.2, "upper_mark_eV": -6.9}, "Te 5p": {"electrons_per_atom": 4.5, "centre_eV": -3.02, "lower_mark_eV": -5.8, "upper_mark_eV": -0.6}}, "states_at_the_fermi_level_per_eV_per_atom": 0.49, "mean_states_per_eV_per_atom_in_ranges_from_the_fermi_level": {"−1.5 to 0 eV": 0.56, "−0.3 to 0 eV": 0.48, "0 to 0.3 eV": 0.45, "0 to 1.5 eV": 0.37}, "shares_at_the_fermi_level_percent": {"Te 5p": 77, "Ag 4d": 12, "Au 5d": 4, "Te 5s": 1, "the rest": 6}, "states_at_the_fermi_level_per_eV_per_atom_of_its_element": {"Ag 4d": 0.15, "Au 5d": 0.19, "Te 5s": 0.012, "Te 5p": 0.76}}, "ground_state": {"method": "r²SCAN+rVV10", "program": "our DFT code", "energy_above_hull_meV_per_atom": 48, "magnetic_order": "none"}, "notes_on_the_results": {"notes": ["Within 1.5 eV of the Fermi level the density of states, per eV and atom and averaged over about 0.1 eV, is highest (0.62) at −1.10 eV. Within 1.5 eV of the Fermi level it is lowest (0.076) at +1.45 eV."]}, "run_times": {"this_property": ["Our DFT code, r²SCAN+rVV10 single point with density of states (10 atoms, 7×7×7 k-mesh, 14×14×14 k-mesh for the density of states): 40 s on 16 vCPUs (AMD EPYC)."]}}